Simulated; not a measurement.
{"subject": "Diffusion of one Y adatom on bare TiN(100)", "series": ["Adatoms on bare TiN(100), in which the adatom changes", "Y adatoms on bare faces of compounds and semiconductors, in which the substrate changes"], "substrate": "The cell has Ti₃₆N₃₆ and one adatom, in 8.96 × 8.96 Å at 90°, and is 21.9 Å high. The slab was cut from the bulk crystal, with 4 atomic layers. The lowest 2 are held at the bulk's places. Its lattice constants are r²SCAN+rVV10's. The clean slab was relaxed in each semilocal method, also from one random shake, which found nothing lower by over 0.02 eV.", "method": {"r²SCAN+rVV10": "Plane-wave PAW in the DFT code, with a cutoff of 510 eV (the middle of a smooth one), 4 × 4 k-points shifted off Γ, Gaussian smearing of 0.15 eV extrapolated to zero, and a dipole correction. Spin is collinear, with a free moment. Each site and saddle is converged to 0.03 eV/Å on DFT's own forces, and each saddle's DFT curvature along its path is negative or nearly zero, unless a doubt says otherwise. Forces had an SCF tolerance of 1e-6 eV an atom, which is looser than the default. Each energy had the default, and the program's search for lower electronic states.", "rev-vdW-DF2": "Converged in the same way in the same cell, with a cutoff of 510 eV. Its points began at r²SCAN+rVV10's, and it had no search of its own for other sites or paths.", "RPBE": "Converged in the same way in the same cell, with a cutoff of 510 eV. Its points began at r²SCAN+rVV10's, and it had no search of its own for other sites or paths.", "search": "The learned potential PET-MAD-S v1.6.0, corrected to this case's 12 r²SCAN+rVV10 points, proposed the structures. From 6 unlike places it found 2 sites and traced 2 paths between sites. Exchange with the surface's atoms isn't covered. Every energy here is DFT's, but which sites a saddle joins, and the stability of each point in other directions, rest on that corrected potential.", "left_out": "The energies have no zero-point or thermal part, and no spin–orbit coupling. The cell is neutral, and the surface has no defects but those named."}, "known_errors": ["Against 87 measured barriers on flat faces, mostly of metals, r²SCAN+rVV10's median error is 26% (0.08 eV), more often too high than too low, which misses our mark of 20%. Between cases that share an adatom or a substrate and differ by over 0.1 eV, it has the right order in 169 of 186 pairs, with a mean error of 47% of the mean difference. The measurements have errors too, and those of different laboratories sometimes differ severalfold. Only 9 of them aren't on metals (Ge(001), Si(001), TiO2(110), graphene), and there the median error is 31% (0.09 eV), or 26% in PBEsol.", "Against 26 measured adsorption energies of metal atoms, nearly all on metals, r²SCAN+rVV10's median error is 26% (0.53 eV; always guessing the measured median gives 15%), and it binds too strongly in 21. That misses our mark of 10%.", "A harder search from other starts, begun on another potential, was made for 19 random cases of this sort (4 slower ones, on the less symmetric faces above all, had not ended, and may do worse). It changed 1 of 18 barriers by over 0.03 eV (+0.12 eV), and 3 more had a value in only one of the searches. Rearranged structures are only met by chance, and it met one over 0.1 eV below the usual search's lowest in 4 of those cases. In one its lowest site was 0.1 eV (3%) lower.", "Thicker or wider slabs of this sort weren't tried with an adatom."], "meanings": "An adsorption energy is from the clean slab and the free atom, and is negative where the atom binds. A barrier for hopping is the highest saddle on the lowest route that was found from the adatom's lowest site to a copy of it, less that site's energy. A structure counts as rearranged, and not as a site, if an atom of the slab has left its place, or if the adatom lies over 2 Å below where it would touch the slab from above (by covalent radii).", "doubts": ["Some of these results are doubtful; see the notes after them."], "energies_eV": {"barrier for hopping, in the easiest direction": {"r²SCAN+rVV10": 0.226, "rev-vdW-DF2": 0.084, "RPBE": 0.108}, "adsorption energy": {"r²SCAN+rVV10": -2.946, "rev-vdW-DF2": -2.925, "RPBE": -2.132}}, "agreement_between_methods": ["The barrier for hopping spans 0.142 eV among these 3 methods, or 102% of their mean size.", "The adsorption energy spans 0.814 eV among these 3 methods, or 31% of their mean size.", "They agree on the sign of each energy that more than one of them gives."], "rates_per_second": {"about": "At 25, 100, 250 and 400 °C, for crossing one copy of that saddle from the site that its barrier counts from, by transition-state theory with no tunnelling or recrossing. Every method takes r²SCAN+rVV10's prefactors, which treat the adatom alone, on a held slab, as a quantum harmonic oscillator. The prefactors haven't been checked against measurements, and an error of 0.1 eV in a barrier changes a rate 49-fold at 25 °C and 5.6-fold at 400 °C.", "hopping, in the easiest direction": {"prefactor": "1.2e12, 1.2e12, 1.2e12, 1.2e12 (from vibrations of 1.9, 1.9 and 5.8 THz at the site, and 3.3 and 5.3 THz across the saddle)", "note": "The barrier is under 3 kT from 100 °C in rev-vdW-DF2, and from 250 °C in RPBE. The motion is then no longer by separate hops, and the rate is only a scale.", "r²SCAN+rVV10": "1.9e8, 1.1e9, 8.1e9, 2.5e10", "rev-vdW-DF2": "4.7e10, 9.0e10, 1.9e11, 2.9e11", "RPBE": "1.8e10, 4.2e10, 1.1e11, 1.9e11", "fastest_over_slowest": "2.5e2, 83, 23, 12"}}, "routes_in_r²SCAN+rVV10": {"barrier for hopping, in the easiest direction": "Routes of this height span the whole plane. On the corrected potential one of them has 2 moves, of 1.5 and 1.5 Å, and advances by (0.0, -3.0) Å."}, "sites_and_saddles_in_r²SCAN+rVV10": {"lowest site": {"nearest_neighbours_A": "1 N at 2.17, 2 Ti at 3.15, 2 Ti at 3.16", "height_over_the_clean_slab's_outermost_atom_A": 2.17, "most_displaced_atom_of_the_slab": "Ti, by 0.10 Å", "adatom's_Bader_charge_e": 0.62, "adatom's_Hirshfeld_moment_muB": 0.66, "cell's_moment_muB": 2.18, "change_in_the_work_function_eV": 0.1, "atoms_around_the_adatom_A": "Y 0.00 0.00 0.00; N 0.01 0.00 -2.17; Ti -1.54 1.55 -2.27; Ti -1.54 -1.55 -2.27; Ti 1.56 1.55 -2.27; Ti 1.56 -1.55 -2.27; N -3.00 0.00 -2.19; N 0.01 3.01 -2.19; N 0.01 -3.01 -2.19; N 3.02 0.00 -2.19"}, "saddle of the hop": {"energy_over_the_lowest_site_eV": 0.226, "nearest_neighbours_A": "1 N at 2.28, 1 N at 2.66, 2 Ti at 2.79", "height_over_the_clean_slab's_outermost_atom_A": 2.09, "most_displaced_atom_of_the_slab": "Ti, by 0.14 Å", "adatom's_Bader_charge_e": 0.75, "adatom's_Hirshfeld_moment_muB": 0.18, "cell's_moment_muB": 0.49, "change_in_the_work_function_eV": 0.15, "adatom's_rough_share_of_the_motion_along_the_path": 0.92, "atoms_around_the_adatom_A": "Y 0.00 0.00 0.00; N 0.00 1.12 -1.99; N 0.00 -1.78 -1.98; Ti -1.63 -0.36 -2.24; Ti 1.63 -0.36 -2.24; Ti -1.52 2.68 -2.22; Ti 1.52 2.68 -2.22; N -3.02 1.17 -2.12; N 3.02 1.17 -2.12; N -3.02 -1.84 -2.11; N 3.02 -1.84 -2.11"}, "other site 1": {"energy_over_the_lowest_site_eV": 0.215, "nearest_neighbours_A": "2 N at 2.40, 2 Ti at 2.75", "height_over_the_clean_slab's_outermost_atom_A": 2.06, "most_displaced_atom_of_the_slab": "Ti, by 0.15 Å", "adatom's_Bader_charge_e": 0.78, "adatom's_Hirshfeld_moment_muB": 0.11, "cell's_moment_muB": 0.35, "change_in_the_work_function_eV": 0.16, "atoms_around_the_adatom_A": "Y 0.00 0.00 0.00; N -1.44 0.00 -1.93; N 1.44 0.00 -1.93; Ti 0.00 1.64 -2.21; Ti 0.00 -1.64 -2.21; N -1.51 3.02 -2.09; N -1.51 -3.02 -2.09; N 1.51 3.02 -2.09; N 1.51 -3.02 -2.09; Ti -3.00 1.51 -2.19; Ti -3.00 -1.51 -2.19; Ti 3.00 -1.51 -2.19; Ti 3.00 1.51 -2.19"}}, "clean_surface": {"work_function_eV": {"r²SCAN+rVV10": 2.79, "rev-vdW-DF2": 3.18, "RPBE": 2.71}, "top_layer's_d_band_centre_from_the_Fermi_level_eV": {"r²SCAN+rVV10": {"Ti": 0.83}}}, "free_atom": {"moment_muB": {"r²SCAN+rVV10": 1.0, "rev-vdW-DF2": 1.0, "RPBE": 1.0}}, "notes_on_the_results": {"doubts": ["For the lowest site, saddle of the hop and other site 1, the program warned in r²SCAN+rVV10 that some electron density remains in the middle of the vacuum.", "For the clean slab, the program warned in r²SCAN+rVV10 that it couldn't rule out a lower magnetic state.", "For the lowest site, saddle of the hop and other site 1, the program warned in rev-vdW-DF2 that some electron density remains in the middle of the vacuum.", "For the lowest site, saddle of the hop and other site 1, the program warned in RPBE that some electron density remains in the middle of the vacuum."]}, "run_times": ["r²SCAN+rVV10 relaxation of a clean slab (72 atoms): 568 s on 16 vCPUs (AMD EPYC).", "search for sites and paths on the learned potential PET-MAD-S v1.6.0 (73 atoms): 95 s on 8 vCPUs (AMD EPYC).", "r²SCAN+rVV10 single points that steer the search in the DFT code, 3 runs (73 atoms): 446 to 505 s each on 16 vCPUs (AMD EPYC 9755, Intel Xeon 6975P-C).", "search for sites and paths on the learned potential PET-MAD-S v1.6.0, corrected to the DFT points so far, 2 runs (73 atoms): 129 to 154 s each on 8 vCPUs (AMD EPYC).", "r²SCAN+rVV10 points that settle a minimum, and its search for lower states, in the DFT code, 2 runs (73 atoms): 1,023 to 1,116 s each on 16 vCPUs (AMD EPYC).", "r²SCAN+rVV10 points that settle a saddle, and its search for lower states, in the DFT code (73 atoms): 1,903 s on 16 vCPUs (Intel Xeon).", "r²SCAN+rVV10 single point of a clean slab, with the search for lower states, in the DFT code (72 atoms): 603 s on 16 vCPUs (AMD EPYC).", "r²SCAN+rVV10 states of a free atom in the DFT code (1 atoms): 197 s on 8 vCPUs (Intel Xeon).", "r²SCAN+rVV10 single points for the adatom's vibrations in the DFT code, 2 runs (73 atoms): 1,035 to 1,120 s each on 16 vCPUs (AMD EPYC 9755, Intel Xeon 6975P-C).", "rev-vdW-DF2 relaxation of a clean slab, 2 runs (72 atoms): 22 to 269 s each on 16 vCPUs (AMD EPYC).", "rev-vdW-DF2 single point of a clean slab, with the search for lower states, in the DFT code (72 atoms): 230 s on 16 vCPUs (AMD EPYC).", "rev-vdW-DF2 states of a free atom in the DFT code (1 atoms): 54 s on 8 vCPUs (AMD EPYC 9755).", "rev-vdW-DF2 points that settle a minimum, and its search for lower states, in the DFT code, 2 runs (73 atoms): 1,008 to 1,344 s each on 16 vCPUs (Intel Xeon).", "rev-vdW-DF2 points that settle a saddle, and its search for lower states, in the DFT code (73 atoms): 515 s on 16 vCPUs (AMD EPYC).", "RPBE relaxation of a clean slab, 2 runs (72 atoms): 26 to 219 s each on 16 vCPUs (AMD EPYC).", "RPBE single point of a clean slab, with the search for lower states, in the DFT code (72 atoms): 207 s on 16 vCPUs (AMD EPYC).", "RPBE states of a free atom in the DFT code (1 atoms): 54 s on 8 vCPUs (Intel Xeon).", "RPBE points that settle a minimum, and its search for lower states, in the DFT code, 2 runs (73 atoms): 301 to 315 s each on 16 vCPUs (AMD EPYC).", "RPBE points that settle a saddle, and its search for lower states, in the DFT code (73 atoms): 1,014 s on 16 vCPUs (Intel Xeon)."]}